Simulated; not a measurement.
{"formula": "C10H12Cl4CoN2", "space_group": "P-1", "property": "effective masses", "method": {"name": "r²SCAN+rVV10 without spin–orbit coupling or phonons, as the bare bands' conductivity masses, averaged over each edge's carriers at 300 K", "program": "The DFT code and BoltzTraP2 26.3.1"}, "notes": ["A carrier's mass is the harmonic mean over directions.", "The distance to the next band is the least at one k-point, among the states within 0.1 eV of the edge.", "A density-of-states mass is that of one band with both spins which would hold as many carriers.", "The moments are held in their order, which a real crystal may have lost at 300 K. Another order, even of nearly the same energy, can halve or double a heavy mass.", "Values are capped at 50 mₑ. A heavier mass is only rough, and the interpolation's noise can make it far too light.", "Coordinates of k are in the reciprocal axes of the conventional cell.", "The remaining notes are on the crystal's structure and ground state.", "Without a U, the gap in r²SCAN+rVV10 of a compound with moments on an open d shell can be several times too narrow.", "r²SCAN+rVV10 can choose the wrong magnetic order, or give one to a crystal that really has none."], "caution": "Some of these results are doubtful; see the notes after them.", "values": {"electron_mass_mₑ": 14, "electron_masses_by_direction_mₑ": {"at 12° from a": 6.8, "at 12° from the normal to the ac plane": 17, "normal to the ab plane": "over 50"}, "electron_density_of_states_mass_mₑ": 7.1, "effective_density_of_conduction_states_at_300_K_per_cm3": 4.7e+20, "conduction_bottom_at": "Γ", "distance_to_the_next_conduction_band_of_its_spin_eV": 0.03, "distance_to_the_conduction_bottom_of_the_other_spin_eV": 0.01, "hole_mass_mₑ": "over 50", "hole_masses_by_direction_mₑ": {"at 17° from the normal to the ab plane": "over 50", "at 18° from b": "over 50", "at 6° from a": "over 50"}, "hole_density_of_states_mass_mₑ": 17, "effective_density_of_valence_states_at_300_K_per_cm3": 1.7e+21, "valence_top_at": "zone-boundary point k = (0.5, 0.5, 0.5)", "distance_to_the_next_valence_band_of_its_spin_eV": 0.0, "distance_to_the_valence_top_of_the_other_spin_eV": 0.93}, "structure": {"cell": {"a": 7.504, "b": 7.89, "c": 12.146, "alpha": 89.58, "beta": 83.06, "gamma": 80.08}, "sites": [["N", "2i", 0.2047, 0.3372, 0.411], ["N", "2i", 0.2483, 0.7384, 0.9251], ["H", "2i", 0.0283, 0.5795, 0.663], ["H", "2i", 0.0734, 0.8911, 0.3727], ["H", "2i", 0.0925, 0.548, 0.924], ["H", "2i", 0.127, 0.9477, 0.1863], ["H", "2i", 0.1658, 0.2519, 0.1478], ["H", "2i", 0.1636, 0.1462, 0.8474], ["H", "2i", 0.2206, 0.7288, 0.5233], ["H", "2i", 0.2637, 0.0997, 0.6346], ["H", "2i", 0.2803, 0.3999, 0.3533], ["H", "2i", 0.3489, 0.6547, 0.9574], ["H", "2i", 0.4052, 0.9294, 0.9217], ["H", "2i", 0.4335, 0.2554, 0.4884], ["Co", "2i", 0.445, 0.6755, 0.2199], ["C", "2i", 0.0077, 0.1733, 0.5662], ["C", "2i", 0.0189, 0.0377, 0.1557], ["C", "2i", 0.026, 0.3454, 0.4041], ["C", "2i", 0.0421, 0.2064, 0.1343], ["C", "2i", 0.0765, 0.737, 0.5182], ["C", "2i", 0.096, 0.6819, 0.9064], ["C", "2i", 0.1422, 0.0155, 0.8627], ["C", "2i", 0.1925, 0.1674, 0.5706], ["C", "2i", 0.2763, 0.8993, 0.904], ["C", "2i", 0.2899, 0.2517, 0.4909], ["Cl", "2i", 0.1721, 0.6013, 0.1987], ["Cl", "2i", 0.3951, 0.3183, 0.9496], ["Cl", "2i", 0.4084, 0.9376, 0.3004], ["Cl", "2i", 0.417, 0.5318, 0.6744]], "relaxed_in": "r²SCAN+rVV10", "starting_structure": "a measured one from the Crystallography Open Database"}, "ground_state": {"method": "r²SCAN+rVV10", "program": "dft", "energy_above_hull_meV_per_atom": 171, "magnetic_order": "ferromagnetic", "kind_of_order_is_decided_in_this_method": false}, "notes_on_the_results": {"notes": ["Electrons, whose edge lies at Γ: 6.76 mₑ at 12° from a, 17.4 at 12° from the normal to the ac plane and 260 normal to the ab plane, with a harmonic mean of 14.3. Their density-of-states mass, that of one band with both spins which would hold as many carriers as all their valleys do, is 7.07 mₑ. At the edge's own wavevector, the next band of its spin lies 0.11 eV higher. Among the states within 0.1 eV of the edge, that vertical distance falls to about 0.03 eV. The other spin's edge lies about 0.01 eV higher.", "Holes, whose edge lies at the zone-boundary point k = (0.5, 0.5, 0.5): 98 mₑ at 17° from the normal to the ab plane, 180 at 18° from b and 470 at 6° from a, with a harmonic mean of 170. Their density-of-states mass, that of one band with both spins which would hold as many carriers as all their valleys do, is 16.6 mₑ. At the edge's own wavevector, the next band of its spin lies 0.03 eV lower. Among the states within 0.1 eV of the edge, that vertical distance falls to zero. The other spin's edge lies about 0.93 eV lower.", "The gap of these bands, 1.85 eV, is well under HSE06's, 3.65, but HSE06 can overstate the gaps of such compounds, so either may be the nearer.", "The remaining notes are on the crystal's structure and ground state.", "The magnetic order is undecided, since the lowest states are too close to rank with confidence."], "on_the_method": {"known_error": "We have no test on magnets or on crystals of molecules or on bands as narrow as its electrons' and holes', whose masses depend strongly on the functional, and whose real carriers often hop as small polarons."}}, "run_times": {"this_property": ["r²SCAN+rVV10 single point with band energies, 4 runs (58 atoms, 60 k-points, spin-polarised): from 45 s (bands at 46 k-points) to 2.9 min (bands at 88 k-points) on 16 vCPUs, summing to 7.0 min.", "BoltzTraP2, band interpolation and Boltzmann transport (58 atoms, 16 bands, 94 irreducible k-points): 5 s on 4 vCPUs (AMD EPYC).", "Together these used 1.9 vCPU-hours."]}}